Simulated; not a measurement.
{"formula": "BeAt2O6", "space_group": "P2_1", "property": "electric field gradients and quadrupole couplings", "method": {"name": "r²SCAN", "program": "dft", "known_error": "In our tests on 74 crystals, 83 quadrupole couplings of various elements lay typically 10% from the measured ones, and within 25% four times in five, though small ones can be far off."}, "notes": ["The gradients are for atoms at rest. Vzz is the tensor's principal value of largest size. A coupling is the size of eQVzz/h, for the isotope's tabulated quadrupole moment Q (Stone, IAEA, INDC(NDS)-0833, 2021). A site's number counts its element's sites in the structure's order.", "Spin–orbit coupling is left out, which can move the gradients at and beside At. In our tests it moved some heavy elements' by next to nothing, and Bi's in Bi₂Se₃ by over half.", "We haven't compared a gradient at At1 and At2 with measurement, so the known error doesn't cover it.", "The remaining notes are on the crystal's structure and ground state.", "Nearly all the compounds of At from which the hull is built are copies of like elements' compounds, so a missing competing phase is likelier than usual.", "Spin–orbit coupling, left out unless a result names it, is strong in At. In our r²SCAN tests it raised four astatides' formation energies by 0.2 eV per At atom, lowered KAtF₄'s by as much, and narrowed the astatides' gaps by up to 0.9 eV.", "The gap in r²SCAN is typically 20 to 30% too narrow, by our tests.", "With spin–orbit coupling a gap in r²SCAN is usually too narrow, so it needn't be nearer the real one than the gap without."], "caution": "The crystal's structure or ground state is in some doubt; see the notes after the results.", "structure": {"cell": {"a": 5.019, "b": 5.091, "c": 9.719, "beta": 96.32}, "sites": [["Be", "2a", 0.1494, 0, 0.2267], ["At", "2a", 0.2428, 0.9706, 0.9085], ["At", "2a", 0.2731, 0.4461, 0.5899], ["O", "2a", -0.0005, 0.1782, 0.3367], ["O", "2a", 0.0512, 0.233, 0.7771], ["O", "2a", 0.1012, 0.1289, 0.0697], ["O", "2a", 0.3404, 0.731, 0.4646], ["O", "2a", 0.4199, 0.6562, 0.0648], ["O", "2a", 0.4694, 0.0591, 0.26]], "relaxed_in": "r²SCAN", "starting_structure": "a guess, made by putting other elements into another crystal's structure, with its cell estimated from like compounds, by learned potentials and a fit to DFT's volumes"}, "values": {"sites": {"Be": {"Vzz_1e21_V_per_m2": 0.35, "asymmetry": 0.29, "isotope": "9Be", "quadrupole_coupling_size_MHz": 0.443, "highest_NQR_line_MHz": 0.225}, "At1": {"Vzz_1e21_V_per_m2": -70.1, "asymmetry": 0.35}, "At2": {"Vzz_1e21_V_per_m2": -84.7, "asymmetry": 0.2}, "O1": {"Vzz_1e21_V_per_m2": 10.7, "asymmetry": 0.16, "Vzz_axis": "at 70° to its shortest bond (to Be)", "isotope": "17O", "quadrupole_coupling_size_MHz": 6.61, "highest_NQR_line_MHz": 1.97}, "O2": {"Vzz_1e21_V_per_m2": 10.3, "asymmetry": 0.79, "Vzz_axis": "at 41° to its shortest bond (to Be)", "isotope": "17O", "quadrupole_coupling_size_MHz": 6.36, "highest_NQR_line_MHz": 1.74}, "O3": {"Vzz_1e21_V_per_m2": 14.8, "asymmetry": 0.44, "Vzz_axis": "at 60° to its shortest bond (to Be)", "isotope": "17O", "quadrupole_coupling_size_MHz": 9.16, "highest_NQR_line_MHz": 2.65}, "O4": {"Vzz_1e21_V_per_m2": 13.4, "asymmetry": 0.36, "Vzz_axis": "towards a neighbouring At", "isotope": "17O", "quadrupole_coupling_size_MHz": 8.33, "highest_NQR_line_MHz": 2.44}, "O5": {"Vzz_1e21_V_per_m2": 13.4, "asymmetry": 0.45, "Vzz_axis": "towards a neighbouring At", "isotope": "17O", "quadrupole_coupling_size_MHz": 8.31, "highest_NQR_line_MHz": 2.41}, "O6": {"Vzz_1e21_V_per_m2": 14.7, "asymmetry": 0.32, "Vzz_axis": "at 51° to its shortest bond (to Be)", "isotope": "17O", "quadrupole_coupling_size_MHz": 9.11, "highest_NQR_line_MHz": 2.68}}}, "ground_state": {"method": "r²SCAN", "program": "dft", "energy_above_hull_meV_per_atom": 82, "magnetic_order": "none"}, "notes_on_the_results": {"notes": ["By Löwdin's projections, O3's p orbital along the axis of Vzz holds 1.41 electrons, and the two across it 1.80 each on average; O4's p orbital along the axis of Vzz holds 1.42 electrons, and the two across it 1.81 each on average; O6's p orbital along the axis of Vzz holds 1.39 electrons, and the two across it 1.81 each on average. These counts move charge from anions to cations, so they compare only between sites with like neighbours, and to about 0.03 electron. In our tests such counts followed large changes of a gradient, but not always those of about 10%.", "The remaining notes are on the crystal's structure and ground state.", "The crystal's relaxation moved far from the starting structure."]}, "run_times": {"this_property": ["r²SCAN single point with electric field gradients (18 atoms, 168 k-points): 23 s on 16 vCPUs (Intel Xeon).", "r²SCAN single point (18 atoms, 168 k-points): 39 s on 16 vCPUs (Intel Xeon).", "Together these used 17 vCPU-minutes."]}}